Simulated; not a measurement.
{"formula": "Sc2CrRe3", "space_group": "R-3m", "property": "magnetic ground state among collinear orders", "method": {"name": "r²SCAN", "program": "dft", "known_error": "On metals of V to Ni other than oxides and halides in our tests, it told rightly whether a magnet has a net moment or is an antiferromagnet in 82 of 96, made strong magnets' net moments 14% too large on average, and gave moments to 13 of 22 that have no magnetic order. Its competing phases and elements may have used any of our builds. Put on one zero, their energies agreed within 0.13 meV per atom in nine of ten, but about one magnetic run in fifty ended in another state."}, "notes": ["The moments are spins alone, and a site's is that within a sphere whose radius is about 0.4 of its atom's shortest bond.", "The values with spin–orbit coupling rest on a further run, with no atom moved and the spins started along c. All the others leave it out.", "r²SCAN puts the magnetic metals Cr, Fe and Co too low in energy beside many of their compounds, so one that has been made can seem unstable, most of all where that element is among its competing phases.", "Plain r²SCAN's moments in the antiferromagnetic metals that we tested were about right where the measured ones are large, but 1 to 2 μB too high where those are about 2 μB or less. Plain r²SCAN also gives moments, small or large, to many metals that have no magnetic order."], "caution": "Some of these results are doubtful; see the notes after them.", "structure": {"cell": {"a": 5.192, "c": 12.94}, "sites": [["Sc", "6c", 0, 0, 0.3762], ["Cr", "3a", 0, 0, 0], ["Re", "9d", 0.5, 0, 0.5]], "relaxed_in": "r²SCAN", "starting_structure": "a calculated one from the Alexandria database"}, "values": {"magnetic_order": "antiferromagnetic", "kind_of_order_is_decided_in_this_method": true, "net_moment_μB_per_formula_unit": 0.0, "site_moments_μB": {"Sc": [0.12, -0.12], "Cr": [2.13, -2.13]}, "with_spin_orbit": {"sizes_of_spin_moments_μB": {"Cr": 2.16}}, "without_it_on_the_same_k_points": {"sizes_of_spin_moments_μB": {"Cr": 2.13}}, "list_of_orders": [{"order": "the ground state's order (spins opposed in none of the Cr–Cr pairs at 5.19 Å and all at 5.25 Å)", "energy_meV_per_magnetic_atom": -201}, {"order": "spins opposed in 2/3 of the Cr–Cr pairs at 5.19 Å and 2/3 at 5.25 Å", "energy_meV_per_magnetic_atom": -117}, {"order": "spins opposed in 2/3 of the Cr–Cr pairs at 5.19 Å and 1/3 at 5.25 Å", "energy_meV_per_magnetic_atom": -67}, {"order": "parallel spins", "energy_meV_per_magnetic_atom": 0}]}, "ground_state": {"method": "r²SCAN", "program": "dft", "energy_above_hull_meV_per_atom": 19}, "notes_on_the_results": {"notes": ["By their coarse meshes of k-points, the list's energies can be several meV off.", "Spins are parallel out to 5.19 Å, and opposed in all of the Cr–Cr pairs at 5.25 Å and in all at 7.39 Å. The spins form alternating (001) layers, 4.3 Å apart.", "This is the lowest state found from 11 collinear starts. The list's distances and energies, per Cr, are from rougher runs with fewer k-points, on one structure close to the final one. With the two compared states relaxed and with the full k-points, this state lies 163 meV per Cr below the state without moments."]}}